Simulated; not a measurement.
{"material": "AuSn on 3C-SiC(001)", "family": "contacts to silicon carbide", "design": {"semiconductor": "3C-SiC", "face": "(001)", "contact": "AuSn"}, "name": "AuSn on 3C-SiC(001)", "semiconductor": "3C-SiC", "semiconductor_face": "(001)", "contact": "AuSn", "contact_structure": "relaxed from COD 1510301", "contact_space_group": "P6_3/mmc", "spin": "none, so any magnetic order is left out", "terminating_element": null, "segregated_element": null, "method": "Periodic cells of alternating semiconductor and contact, each with two interfaces and its own orientation of the contact, which takes the strain. The learned potential PET-MAD chose each cell's endings and arrangement. Our DFT code then relaxed all but the semiconductor's middle in r²SCAN (PAW, 480 eV). A barrier joins r²SCAN's Fermi level to the bulk's HSE06 band edges through the electrostatic potential in that middle, with spin–orbit coupling in the valence edge. It and the interface energy are means of the cell's two interfaces. The interface energy is against the bulk semiconductor and the strained contact, whose strain energy is the learned potential's, at the chemical potentials given, which are in the middle of any range that is left free, and against the pure element for any added atoms. That with no reservoir has each cell at the potentials that favour it least, of those that the two crystals allow. A relaxation has settled once its forces are under 0.12 eV/Å and the next step promises under 0.03 eV, or once they are under 0.35 eV/Å and two steps have gained under 0.03 eV.", "check_against_measurements": {"summary": "This method failed its comparison with measurements on such contacts. Against 8 published barriers of cleanly laid or reacted contacts on bare 6H-SiC, it was 0.39 eV off (root mean square), and 0.18 eV too high on average. Seven more, on oxygen-covered 3C-SiC, were 0.71 eV too low. Over all 15, the difference between two contacts was 0.51 eV off, which is worse than the 0.41 eV of predicting none, and had the right sign in only 12 of 23 pairs that differ by 0.2 eV or more. Most compounds, and interface energies, are unchecked. The calculated gaps are 0.11 to 0.14 eV under the measured ones in Hara's thesis (Kyoto University). So these values are this method's, and aren't known to be a real contact's.", "properties": {}}, "notes": ["with one cell, the barrier is that of the arrangement found, and another search could give a different one", "every interface is clean and at 0 K; the search lets the outer 3 to 4 Å of each crystal mix, which for a reactive metal can take up most or all of the contact, as that may be only 11 Å thick", "the search is short and can miss the lowest arrangement, and the barriers have no image lowering or band bending", "the k-mesh is shifted to leave out the zone's centre, so states at a band's very edge aren't sampled; a negative barrier means that the Fermi level lies in the band, and its size is rough", "VASP supplied the band edges' small steps from the k-mesh to the true extrema, and the spin–orbit shift"], "electron_barrier_eV": 0.49, "hole_barrier_eV": 1.73, "hse06_band_gap_eV": 2.22, "interface_energy_J_per_m2": 1.3, "interface_energy_with_no_reservoir_J_per_m2": 1.63, "values_are": "means over the cells", "cells_without_a_result": 0, "barrier_standard_error_eV": 0.27, "barrier_standard_error_is": "from the 0.27 eV by which such a contact's cells usually scatter", "chemical_potentials_against_the_elements_eV": {"Si": -0.36, "C": -0.36, "Au": -0.19, "Sn": -0.19}, "cells": [{"contact_face": "(10-11)", "contact_strains_percent": [-0.0, -3.4], "area_angstrom2": 56.9, "formula": "C54Au17Si60Sn16", "electron_barrier_eV": 0.49, "hole_barrier_eV": 1.73, "interface_energy_J_per_m2": 1.3, "rough_electron_barriers_at_the_semiconductors_upper_and_lower_faces_from_the_field_in_its_middle_eV": [0.63, 0.35], "k_mesh": [4, 4, 1], "largest_force_eV_per_angstrom": 0.07, "relaxation_settled": true, "thickest_mixed_layer_angstrom": 0.0, "contact_atoms": 33, "contact_atoms_over_3.6_angstrom_from_the_semiconductors": 22, "structure_from_the_learned_potential": {"lattice_angstrom": [[3.079, 6.157, 0.0], [-6.157, 6.157, 0.0], [-1.134, 0.487, 34.962]], "species": ["Au", "Au", "Sn", "Sn", "Sn", "Sn", "Au", "Au", "Au", "Au", "Au", "Si", "Si", "Si", "Si", "Si", "Si", "C", "C", "C", "C", "C", "C", "Si", "Si", "Si", "Si", "Si", "Si", "C", "C", "C", "C", "C", "C", "Si", "Si", "Si", "Si", "Si", "Si", "C", "C", "C", "C", "C", "C", "Si", "Si", "Si", "Si", "Si", "Si", "C", "C", "C", "C", "C", "C", "Si", "Si", "Si", "Si", "Si", "Si", "C", "C", "C", "C", "C", "C", "Si", "Si", "Si", "Si", "Si", "Si", "C", "C", "C", "C", "C", "C", "Si", "Si", "Si", "Si", "Si", "Si", "C", "C", "C", "C", "C", "C", "Si", "Si", "Si", "Si", "Si", "Si", "C", "C", "C", "C", "C", "C", "Si", "Si", "Si", "Si", "Si", "Si", "C", "C", "C", "C", "C", "C", "Si", "Si", "Si", "Si", "Si", "Si", "Sn", "Au", "Au", "Sn", "Sn", "Sn", "Au", "Au", "Sn", "Sn", "Au", "Au", "Sn", "Sn", "Au", "Au", "Sn", "Sn", "Au", "Au", "Sn", "Sn"], "cartesian_positions_angstrom": [[-1.514, 6.147, -14.129], [1.539, 3.14, -14.121], [-1.398, 3.162, -14.216], [-4.311, 6.453, -14.176], [-1.862, 8.934, -14.069], [1.381, 6.058, -14.122], [-3.12, 4.574, -12.24], [-3.019, 10.844, -12.21], [0.146, 1.521, -12.145], [-0.022, 4.601, -12.111], [-0.138, 7.718, -12.12], [-1.536, 1.545, -10.387], [-4.342, 7.702, -10.368], [-1.815, 7.702, -10.358], [1.58, 4.621, -10.335], [-1.599, 4.626, -10.326], [-4.604, 4.625, -10.316], [1.545, 6.175, -9.277], [-1.547, 3.068, -9.275], [-4.597, 9.243, -9.265], [-4.602, 6.167, -9.259], [-1.562, 6.161, -9.26], [-1.555, 9.238, -9.257], [0.007, 3.078, -8.188], [-0.006, 6.166, -8.187], [-6.147, 6.175, -8.177], [-0.01, 9.224, -8.174], [-3.078, 9.253, -8.148], [-3.082, 6.151, -8.145], [-0.001, 4.621, -7.103], [0.001, 1.549, -7.091], [-0.003, 7.693, -7.088], [-3.078, 10.795, -7.08], [-3.08, 4.605, -7.08], [-3.08, 7.702, -7.074], [1.536, 4.625, -5.993], [-1.537, 4.614, -5.992], [-1.539, 1.541, -5.993], [-4.62, 7.702, -5.985], [-1.539, 7.696, -5.985], [-1.54, 10.777, -5.984], [-1.538, 3.078, -4.904], [-1.539, 6.154, -4.904], [-1.54, 9.236, -4.901], [-4.618, 6.16, -4.901], [1.538, 3.085, -4.904], [1.538, 6.161, -4.904], [3.079, 6.157, -3.81], [0.0, 3.079, -3.81], [0.0, 6.157, -3.81], [0.0, 9.236, -3.81], [-3.079, 6.157, -3.81], [-3.079, 9.236, -3.81], [0.0, 1.539, -2.721], [0.0, 4.618, -2.721], [0.0, 7.696, -2.721], [-3.079, 4.618, -2.721], [-3.079, 7.696, -2.721], [-3.079, 10.775, -2.721], [-1.539, 10.775, -1.633], [-4.618, 7.696, -1.633], [1.539, 4.618, -1.633], [1.539, 7.696, -1.633], [-1.539, 4.618, -1.633], [-1.539, 7.696, -1.633], [-4.618, 6.157, -0.544], [1.539, 3.079, -0.544], [1.539, 6.157, -0.544], [-1.539, 3.079, -0.544], [-1.539, 6.157, -0.544], [-1.539, 9.236, -0.544], [0.0, 9.236, 0.544], [-3.079, 6.157, 0.544], [-3.079, 9.236, 0.544], [3.079, 6.157, 0.544], [0.0, 3.079, 0.544], [0.0, 6.157, 0.544], [-3.079, 4.618, 1.633], [-3.079, 7.696, 1.633], [-3.079, 10.775, 1.633], [0.0, 1.539, 1.633], [0.0, 4.618, 1.633], [0.0, 7.696, 1.633], [1.539, 7.696, 2.721], [-1.539, 4.618, 2.721], [-1.539, 7.696, 2.721], [-1.539, 10.775, 2.721], [-4.618, 7.696, 2.721], [1.539, 4.618, 2.721], [-1.539, 3.079, 3.81], [-1.539, 6.157, 3.81], [-1.539, 9.236, 3.81], [-4.618, 6.157, 3.81], [1.539, 3.079, 3.81], [1.539, 6.157, 3.81], [3.079, 6.147, 4.896], [0.001, 3.084, 4.897], [0.0, 6.147, 4.896], [-0.0, 9.242, 4.897], [-3.078, 6.146, 4.896], [-3.078, 9.242, 4.896], [-3.078, 7.693, 5.972], [-0.004, 7.695, 5.973], [0.002, 1.536, 5.974], [-3.08, 10.773, 6.012], [0.004, 4.615, 6.011], [-3.078, 4.616, 6.013], [1.536, 7.688, 7.043], [-4.612, 7.698, 7.048], [-1.542, 7.69, 7.053], [-1.533, 4.618, 7.109], [-1.543, 10.768, 7.11], [1.541, 4.614, 7.118], [-1.532, 3.073, 8.164], [-4.62, 6.154, 8.169], [-1.53, 6.152, 8.18], [-4.609, 9.227, 8.181], [1.53, 6.16, 8.178], [-1.554, 9.23, 8.178], [0.004, 8.879, 9.149], [-3.083, 6.496, 9.18], [0.003, 0.364, 9.18], [-0.001, 2.723, 9.194], [-3.081, 8.872, 9.243], [-0.001, 6.499, 9.242], [2.757, 5.793, 11.644], [-0.053, 6.11, 11.679], [-3.132, 9.157, 11.692], [-0.29, 9.064, 11.722], [0.3, 3.421, 11.713], [-2.751, 6.404, 11.806], [-1.366, 1.725, 13.203], [-4.507, 4.854, 13.32], [-0.059, 6.16, 14.595], [-3.163, 9.215, 14.602], [0.2, 3.352, 14.821], [-2.862, 6.433, 14.906], [-5.662, 6.742, 15.163], [-2.554, 3.655, 15.155], [-1.28, 8.06, 16.478], [1.807, 4.924, 16.464], [0.173, 3.33, 18.103], [-2.901, 6.41, 18.085], [-2.55, 3.69, 17.982], [-5.63, 6.762, 18.011], [0.798, 7.006, 18.037], [-2.302, 10.101, 18.122]]}, "structure_relaxed_in_r2scan": {"lattice_angstrom": [[3.079, 6.157, 0.0], [-6.157, 6.157, 0.0], [-1.17, 0.449, 34.951]], "species": ["Au", "Au", "Sn", "Sn", "Sn", "Sn", "Au", "Au", "Au", "Au", "Au", "Si", "Si", "Si", "Si", "Si", "Si", "C", "C", "C", "C", "C", "C", "Si", "Si", "Si", "Si", "Si", "Si", "C", "C", "C", "C", "C", "C", "Si", "Si", "Si", "Si", "Si", "Si", "C", "C", "C", "C", "C", "C", "Si", "Si", "Si", "Si", "Si", "Si", "C", "C", "C", "C", "C", "C", "Si", "Si", "Si", "Si", "Si", "Si", "C", "C", "C", "C", "C", "C", "Si", "Si", "Si", "Si", "Si", "Si", "C", "C", "C", "C", "C", "C", "Si", "Si", "Si", "Si", "Si", "Si", "C", "C", "C", "C", "C", "C", "Si", "Si", "Si", "Si", "Si", "Si", "C", "C", "C", "C", "C", "C", "Si", "Si", "Si", "Si", "Si", "Si", "C", "C", "C", "C", "C", "C", "Si", "Si", "Si", "Si", "Si", "Si", "Sn", "Au", "Au", "Sn", "Sn", "Sn", "Au", "Au", "Sn", "Sn", "Au", "Au", "Sn", "Sn", "Au", "Au", "Sn", "Sn", "Au", "Au", "Sn", "Sn"], "cartesian_positions_angstrom": [[-1.463, 6.152, -14.128], [1.515, 3.144, -14.125], [-1.38, 3.214, -14.212], [-4.25, 6.477, -14.168], [-1.902, 8.924, -14.043], [1.366, 6.035, -14.092], [-3.136, 4.63, -12.215], [-3.036, 10.799, -12.182], [0.131, 1.501, -12.147], [-0.014, 4.56, -12.077], [-0.141, 7.726, -12.116], [-1.542, 1.539, -10.388], [-4.35, 7.695, -10.365], [-1.814, 7.702, -10.351], [1.581, 4.616, -10.321], [-1.597, 4.624, -10.326], [-4.616, 4.617, -10.307], [1.545, 6.174, -9.273], [-1.549, 3.065, -9.273], [-4.596, 9.234, -9.257], [-4.601, 6.163, -9.25], [-1.563, 6.159, -9.255], [-1.553, 9.233, -9.243], [0.006, 3.073, -8.19], [-0.008, 6.164, -8.188], [-6.149, 6.175, -8.177], [-0.009, 9.218, -8.172], [-3.077, 9.251, -8.145], [-3.082, 6.145, -8.146], [0.0, 4.618, -7.099], [0.001, 1.547, -7.084], [-0.002, 7.689, -7.081], [-3.078, 10.793, -7.074], [-3.079, 4.603, -7.073], [-3.078, 7.697, -7.07], [1.536, 4.624, -5.995], [-1.536, 4.613, -5.994], [-1.54, 1.539, -5.993], [-4.618, 7.7, -5.988], [-1.538, 7.693, -5.986], [-1.539, 10.776, -5.984], [-1.538, 3.077, -4.901], [-1.538, 6.153, -4.9], [-1.54, 9.234, -4.898], [-4.618, 6.16, -4.898], [1.538, 3.083, -4.901], [1.538, 6.159, -4.9], [3.079, 6.157, -3.81], [0.0, 3.079, -3.81], [0.0, 6.157, -3.81], [0.0, 9.236, -3.81], [-3.079, 6.157, -3.81], [-3.079, 9.236, -3.81], [0.0, 1.539, -2.721], [0.0, 4.618, -2.721], [0.0, 7.696, -2.721], [-3.079, 4.618, -2.721], [-3.079, 7.696, -2.721], [-3.079, 10.775, -2.721], [-1.539, 10.775, -1.633], [-4.618, 7.696, -1.633], [1.539, 4.618, -1.633], [1.539, 7.696, -1.633], [-1.539, 4.618, -1.633], [-1.539, 7.696, -1.633], [-4.618, 6.157, -0.544], [1.539, 3.079, -0.544], [1.539, 6.157, -0.544], [-1.539, 3.079, -0.544], [-1.539, 6.157, -0.544], [-1.539, 9.236, -0.544], [0.0, 9.236, 0.544], [-3.079, 6.157, 0.544], [-3.079, 9.236, 0.544], [3.079, 6.157, 0.544], [0.0, 3.079, 0.544], [0.0, 6.157, 0.544], [-3.079, 4.618, 1.633], [-3.079, 7.696, 1.633], [-3.079, 10.775, 1.633], [0.0, 1.539, 1.633], [0.0, 4.618, 1.633], [0.0, 7.696, 1.633], [1.539, 7.696, 2.721], [-1.539, 4.618, 2.721], [-1.539, 7.696, 2.721], [-1.539, 10.775, 2.721], [-4.618, 7.696, 2.721], [1.539, 4.618, 2.721], [-1.539, 3.079, 3.81], [-1.539, 6.157, 3.81], [-1.539, 9.236, 3.81], [-4.618, 6.157, 3.81], [1.539, 3.079, 3.81], [1.539, 6.157, 3.81], [3.08, 6.151, 4.901], [0.002, 3.091, 4.902], [0.002, 6.151, 4.901], [0.001, 9.248, 4.901], [-3.077, 6.15, 4.9], [-3.077, 9.247, 4.902], [-3.072, 7.696, 5.967], [0.002, 7.702, 5.968], [0.007, 1.543, 5.972], [-3.079, 10.78, 6.006], [0.007, 4.622, 6.008], [-3.072, 4.623, 6.008], [1.541, 7.699, 7.045], [-4.604, 7.706, 7.049], [-1.536, 7.698, 7.052], [-1.528, 4.629, 7.114], [-1.539, 10.78, 7.106], [1.545, 4.623, 7.121], [-1.522, 3.085, 8.161], [-4.609, 6.164, 8.16], [-1.521, 6.164, 8.173], [-4.599, 9.237, 8.177], [1.536, 6.171, 8.166], [-1.546, 9.243, 8.154], [0.002, 8.907, 9.144], [-3.066, 6.505, 9.189], [0.007, 0.357, 9.171], [0.016, 2.739, 9.2], [-3.062, 8.889, 9.237], [0.008, 6.52, 9.236], [2.728, 5.785, 11.63], [-0.06, 6.148, 11.678], [-3.139, 9.177, 11.689], [-0.318, 9.09, 11.706], [0.28, 3.436, 11.752], [-2.784, 6.392, 11.823], [-1.397, 1.726, 13.223], [-4.532, 4.858, 13.342], [-0.145, 6.112, 14.529], [-3.223, 9.162, 14.539], [0.139, 3.328, 14.851], [-2.937, 6.399, 14.977], [-5.701, 6.716, 15.234], [-2.589, 3.635, 15.221], [-1.291, 8.019, 16.449], [1.784, 4.868, 16.433], [0.155, 3.266, 18.075], [-2.899, 6.345, 18.053], [-2.594, 3.609, 17.987], [-5.654, 6.678, 18.016], [0.782, 6.941, 18.052], [-2.337, 10.034, 18.145]]}}], "notes_on_the_results": {"notes": ["the search could add or remove atoms at the chemical potentials given, as if from a reservoir, and the interface energy includes what that gained; had the two crystals been their only source, with pure elements left over, the same cells would give 1.63 J/m², or less if those elements reacted in turn"]}, "run_times": ["structure search with the learned potential PET-MAD (147 atoms): 578 s on 16 vCPUs (Intel Xeon).", "r²SCAN relaxation in our DFT code (147 atoms): 98 s on 16 vCPUs (AMD EPYC).", "r²SCAN single point in our DFT code (147 atoms): 300 s on 16 vCPUs (AMD EPYC)."]}